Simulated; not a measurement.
{"formula": "Be", "space_group": "P6_3/mmc", "property": "a first look at the mean thermal expansion and, from orthorhombic up, each axis's", "method": {"name": "quasi-harmonic phonons in a learned potential, starting from the crystal as relaxed in r²SCAN", "program": "the learned potential PET-OMAD", "settings": {"potential": "PET-OMAD"}, "run_in": "PET-OMAD", "by_quantity": ["bulk modulus: PET-OMAD, Reuss's bound at 300 K, on a structure that the potential relaxed and DFT didn't", "Grüneisen parameter: PET-OMAD, quasi-harmonic to first order, on a structure that the potential relaxed and DFT didn't, at 300 K", "heat capacity: PET-OMAD, quasi-harmonic to first order, at constant pressure, on a structure that the potential relaxed and DFT didn't, at 300 K", "linear thermal expansion: PET-OMAD, quasi-harmonic to first order, on a structure that the potential relaxed and DFT didn't, at 300 K; a mean over directions", "mean linear thermal expansion: PET-OMAD, quasi-harmonic to first order, on a structure that the potential relaxed and DFT didn't; a mean over directions"], "in_general": "The potential, not DFT, relaxes the crystal, whose phonons are calculated with it pulled and pushed. Grüneisen's relation gives the expansion, at the volume of 0 K. A potential's phonons can change erratically with strain. Which axis expands most is often wrong. The potential gives the forces and stresses. Our own scripts relax the crystal and take its compliance and force constants by finite differences, phonopy interpolates those, and the scripts sum over the modes.", "caveats": ["The phonons are on a dense mesh, with the crystal pulled and pushed a little. The axes are those of its cell in P6_3/mmc, with a = 2.25 and c = 3.55 Å. The values along them are very unsure: the length of our pulls alone can part two equivalent directions by 10 × 10⁻⁶/K, as it did when hcp Zr was treated as orthorhombic.", "In our test PET-OMAD ranked the axes rightly for only 11 of 22 crystals. It leaves out electrons, spins, defects, melting and other changes of phase, and any anharmonicity beyond the modes' shift with strain.", "This first-order formula was chosen here over the full quasi-harmonic one because it matched measured expansions better, and this crystal may have been among those compared."]}, "notes": ["Thermal expansion, quasi-harmonic to first order, in the learned potential PET-OMAD, which learned PBEsol. The potential itself relaxed the crystal, to 7.82 Å³ per atom, and every value here is for that structure, which DFT didn't relax. The phonons are on a dense mesh, with the crystal pulled and pushed a little. The axes are those of its cell in P6_3/mmc, with a = 2.25 and c = 3.55 Å. The values along them are very unsure: the length of our pulls alone can part two equivalent directions by 10 × 10⁻⁶/K, as it did when hcp Zr was treated as orthorhombic. In our test PET-OMAD ranked the axes rightly for only 11 of 22 crystals. It leaves out electrons, spins, defects, melting and other changes of phase, and any anharmonicity beyond the modes' shift with strain."], "structure": {"cell": {"a": 2.261, "c": 3.571}, "sites": [["Be", "2c", "1/3", "2/3", 0.25]], "relaxed_in": "r²SCAN", "starting_structure": "a measured one from the Crystallography Open Database"}, "values": {"mean_linear_thermal_expansion_at_300_K_by_a_learned_potential_in_10⁻⁶/K": 14.5, "mean_linear_thermal_expansion_from_300_to_1000_K_by_a_learned_potential_in_10⁻⁶/K": 19.9, "mean_Grüneisen_parameter_at_300_K_by_a_learned_potential": 1.38, "thermal_pressure_coefficient_at_300_K_by_a_learned_potential_in_MPa/K": 4.62, "Reuss_bulk_modulus_at_300_K_by_a_learned_potential_in_GPa": "102.7 (and 120.9 at 0 K without vibrations)", "heat_capacity_at_constant_pressure_at_300_K_by_a_learned_potential_in_J/(K·mol_of_atoms)": 16.4, "thermal_expansion_along_a_at_300_K_by_a_learned_potential_in_10⁻⁶/K": 15.3, "thermal_expansion_along_b_at_300_K_by_a_learned_potential_in_10⁻⁶/K": 15.3, "thermal_expansion_along_c_at_300_K_by_a_learned_potential_in_10⁻⁶/K": 12.9}, "notes_on_the_results": {"notes": ["At 300 K the mean linear coefficient is 14.5 × 10⁻⁶/K: 15.3 across c and 12.9 along c. The mean coefficient is 1.6 at 100 K, 9.0 at 200 K, 17.6 at 400 K, 19.3 at 500 K, 20.9 at 700 K and 21.9 at 1000 K, and averages 19.9 from 300 to 1000 K. The modes and the stiffness are kept as at 0 K, so a real crystal's coefficient usually rises further when hot.", "At 300 K the coefficient is the mean Grüneisen parameter, 1.38, times the heat capacity, 3.34 J/(K cm³), over three times the bulk modulus, 106.1 GPa by Reuss's bound, all at the volume that zero-point motion gives at 0 K. The first two multiply to the thermal pressure coefficient, by which the pressure rises at fixed volume: 4.62 MPa/K.", "The lowest third of the modes, at 363 cm⁻¹ on average, have a Grüneisen parameter of 1.24, and add 5.2 × 10⁻⁶/K to the mean coefficient. For the middle third (494 cm⁻¹) those are 1.38 and 4.8, and for the highest (602 cm⁻¹) 1.59 and 4.5.", "If the cell were held, the thermal pressure would grow by 4.70 across c and 4.46 along c, in MPa/K. The compliances that turn that into strain, at the volume of 0 K, are S₁₁ + S₁₂ = 3.62, S₁₃ = −0.37 and S₃₃ = 3.68 per TPa.", "Zero-point motion changes the static crystal's volume by +2.34%, and warming to 300 K by a further +0.53%. That takes the bulk modulus from the static crystal's 120.9 GPa to 102.7. The heat capacity at 300 K is 16.1 J/(K·mol of atoms) at constant volume, and 16.4 at constant pressure."]}, "run_times": {"this_calculation": ["The learned potential PET-OMAD, relaxation (2 atoms): 13 s on 4 vCPUs (Intel Xeon).", "The learned potential PET-OMAD, relaxation, and quasi-harmonic phonons in supercells (2-atom unit cell): 22 s on 4 vCPUs (Intel Xeon).", "Together these used 2.3 vCPU-minutes."]}}